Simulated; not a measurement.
{"formula": "K3AgSn3Se8", "space_group": "P4/nbm", "property": "Bader charges", "method": {"name": "r²SCAN+rVV10, with Bader's analysis of the density", "program": "our DFT code", "known_error": "In our tests on over 100 crystals, our DFT code's and VASP's mean charges of an element differed by 0.01 e in the median, and by about 0.3 e at most, in perchlorates, where our DFT code's match a calculation with all the electrons."}, "notes": ["Sites are numbered by element in the order of the structure's list, and are given only where an element's atoms differ by 0.05 e or more.", "A Bader charge is not an oxidation state: in a salt it's usually smaller, and in an alloy it also counts how the atoms share the space.", "Our own script averages the atoms' charges, and gives any maximum of the density on a bond between two like atoms of a non-metal or metalloid to those atoms.", "The values leave out spin–orbit coupling.", "The remaining notes are on the crystal's structure and ground state.", "r²SCAN+rVV10 puts Cu's and Ag's filled d levels too high, so such a compound's gap is typically 0.6 to 1.1 eV too narrow, and can close."], "structure": {"origin_choice": 2, "cell": {"a": 8.066, "c": 13.462}, "sites": [["K", "2a", 0.25, 0.25, 0], ["K", "4g", 0.25, 0.25, 0.2707], ["Ag", "2c", 0.75, 0.25, 0], ["Sn", "2d", 0.75, 0.25, 0.5], ["Sn", "4h", 0.75, 0.25, 0.2397], ["Se", "8m", 0.0682, 0.9318, 0.1365], ["Se", "8m", 0.0826, 0.9174, 0.6252]], "relaxed_in": "r²SCAN+rVV10", "starting_structure": "a calculated one from the Materials Project"}, "values": {"mean_charges_e": {"K": 0.81, "Ag": 0.29, "Sn": 1.27, "Se": -0.82}, "charges_of_unlike_sites_e": {"Se1": -0.86, "Se2": -0.78}, "mean_basin_volumes_Å3": {"K": 20.7, "Ag": 23.2, "Sn": 20.0, "Se": 35.8}}, "ground_state": {"method": "r²SCAN+rVV10", "program": "our DFT code", "energy_above_hull_meV_per_atom": 1, "magnetic_order": "none"}, "run_times": {"this_property": ["Our DFT code, r²SCAN+rVV10 single point with Bader charges (30 atoms, 75 k-points): 30 s on 16 vCPUs (AMD EPYC)."]}}